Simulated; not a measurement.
{"formula": "HgCd3S4", "space_group": "P-43m", "property": "band gap under pressure", "method": {"name": "r²SCAN+rVV10, from cells of slightly less and more volume with the shape and atoms relaxed, at 0 K", "program": "dft", "known_error": "In our tests of r²SCAN on nine mostly stiff crystals without moments, the gap's dE/d ln V was on average 1.0 eV from the measured one and its dE/dP 7 meV per GPa, though a soft crystal's error per GPa can be many times that."}, "notes": ["The slopes leave out spin–orbit coupling, which can change them.", "The remaining notes are on the crystal's structure and ground state.", "Without spin–orbit coupling, a narrow gap in r²SCAN+rVV10 of a compound of Sb, Te, Hg or Tl can be too wide as well as too narrow."], "values": {"gap_slope_with_pressure_meV_per_GPa": 31.1, "gap_slope_with_log_volume_eV": -1.95, "least_direct_gap_slope_with_log_volume_eV": -1.95, "hydrostatic_bulk_modulus_GPa": 62.8}, "structure": {"cell": {"a": 5.862}, "sites": [["Hg", "1a", 0, 0, 0], ["Cd", "3c", 0, 0.5, 0.5], ["S", "4e", 0.2518, 0.2518, 0.2518]], "relaxed_in": "r²SCAN+rVV10", "starting_structure": "a calculated one from the Alexandria database"}, "ground_state": {"method": "r²SCAN+rVV10", "program": "dft", "energy_above_hull_meV_per_atom": 15, "band_gap_eV": 1.03, "band_gap_with_spin_orbit_eV": 1.03, "magnetic_order": "none"}, "notes_on_the_results": {"notes": ["With 2% less and more volume (steps of 0.02 in ln V), and the shape and atoms relaxed, the pressure changes by +1.31 and −1.20 GPa, which is a bulk modulus of 62.8 GPa.", "The r²SCAN+rVV10 gap changes by +39 meV when squeezed and by −39 meV when stretched, so dE/d ln V is −1.95 eV and dE/dP is 31.1 meV per GPa.", "The gap stays direct, so the least direct gap has nearly the same slope."]}, "run_times": {"this_property": ["r²SCAN+rVV10 relaxation in a fixed cell, 3 runs (8 atoms, 256 k-points, 1 step): 10 to 11 s each on 4 vCPUs (AMD EPYC), summing to 32 s.", "r²SCAN+rVV10 single point with band energies, 3 runs (8 atoms, bands at 26 k-points): from 6 s (54 k-points) to 7 s (108 k-points) on 4 vCPUs (AMD EPYC), summing to 20 s.", "Together these used 3.5 vCPU-minutes."]}}